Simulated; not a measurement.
{"formula": "HgZnSeS", "space_group": "R3m", "property": "lattice thermal conductivity", "of": {"temperature_K": 300}, "method": {"name": "the phonons' Boltzmann equation with three-phonon, four-phonon and isotope scattering, and wave-like tunnelling between branches, on forces from r²SCAN+rVV10", "program": "The DFT code, phono3py 4.13 and FourPhonon 1.3, with our own scripts for the force constants", "known_error": "In our test of r²SCAN near 300 K on 7 crystals with such strongly damped phonons, it was typically a factor of 1.4 from the measured value, and mostly too low."}, "notes": ["Hg and Zn are ordered here on sites with like surroundings, over which a real sample may mix them at random. The conductivity is the ordered model's. Scattering by disorder is left out, so the disordered alloy's may be several times lower, above all where it mixes unlike masses.", "The conductivity is a mean over directions, for the perfect lattice as it is at 0 K, whether or not that survives to this temperature.", "The force constants were fitted to the forces in 150 randomly displaced supercells, with Born charges found by perturbation theory with r²SCAN.", "The strongest bonds set the cubic forces' share, which says little of a loosely held atom.", "The carriers' medians are weighted by the heat that each mode carries, and that of the free path needn't be the product of the other two. These medians follow whichever modes still carry the heat, so more scattering can raise them.", "The carriers' speed along a direction is only its part that way, and the figures that name no direction are of the mean.", "Branches are counted from the lowest at each wavevector.", "The phonons' mesh has 3,249 wavevectors, and a listed mode's share of the heat is that of all its equivalent wavevectors together. The modes nearest Γ also stand for the longer waves that the mesh misses, so their shares, and those of the lowest frequencies, depend on the mesh. The four-phonon rates are sampled at random, so the lifetime and share of a mode that is scattered mostly that way can be far off.", "Tunnelling between branches is in the conductivity, and is left out of the shares of the heat and of the medians.", "The grains' walls are taken to scatter every phonon. The values by axis within one grain have the bulk crystal's tunnelling.", "Wavevectors q are in the reciprocal axes of the conventional cell.", "The values leave out spin–orbit coupling.", "The remaining notes are on the crystal's structure and ground state.", "Without spin–orbit coupling, a narrow gap in r²SCAN+rVV10 of a compound of Sb, Te, Hg or Tl can be too wide as well as too narrow."], "caution": "Some of these results are doubtful; see the notes after them.", "values": {"conductivity_W_per_m_K": 1.7, "conductivity_by_axis_W_per_m_K": {"a": 2.1, "b": 2.1, "c": 0.94}, "isotopically_pure_conductivity_W_per_m_K": 1.7, "conductivity_in_100_nm_grains_W_per_m_K": 1.4, "conductivity_by_axis_within_one_100_nm_grain_W_per_m_K": {"a": 1.7, "b": 1.7, "c": 0.63}, "frequency_below_which_heat_is_carried_in_100_nm_grains_cm-1": {"50%": 68, "90%": 114}, "percent_of_heat_by_the_lowest_three_branches_in_100_nm_grains": 30, "lattice_thermal_diffusivity_mm2_per_s": 1.0, "isochoric_heat_capacity_MJ_per_m3_K": 1.63, "heat_carriers": {"median_free_path_nm": 11, "median_speed_km_per_s": 1.7, "median_lifetime_ps": 5.2, "percent_of_heat_capacity_that_carries_half_the_heat": 2.2}, "heat_carriers_along_the_best_direction": {"median_speed_km_per_s": 1.4, "median_lifetime_ps": 5.0, "percent_of_heat_capacity_that_carries_half_the_heat": 1.9}, "heat_carriers_along_the_worst_direction": {"median_speed_km_per_s": 1.3, "median_lifetime_ps": 26, "percent_of_heat_capacity_that_carries_half_the_heat": 0.15}, "frequency_below_which_heat_is_carried_cm-1": {"50%": 63, "90%": 109}, "percent_of_heat_by_frequency_cm-1": {"0 to 20": 23, "20 to 40": 14, "40 to 60": 11, "60 to 80": 24, "80 to 100": 13, "100 to 120": 9, "120 to 140": 1, "140 to 160": 1, "over 160": 4}, "percent_of_heat_by_branch": {"1": 7, "2": 18, "3": 14, "4": 20, "5": 34, "6": 2, "7 to 12": 4}, "modes_that_carry_the_most_heat": [{"branch": 2, "at": "q = (1/19, 0, 0)", "equivalent_wavevectors": 6, "frequency_cm-1": 9, "speed_km_per_s": 2.0, "lifetime_ps": 150, "percent_of_heat": 4.8}, {"branch": 3, "at": "q = (1/19, 0, 0)", "equivalent_wavevectors": 6, "frequency_cm-1": 19, "speed_km_per_s": 3.6, "lifetime_ps": 36, "percent_of_heat": 4.0}, {"branch": 3, "at": "q = (0, 0, 1/3)", "equivalent_wavevectors": 2, "frequency_cm-1": 23, "speed_km_per_s": 4.0, "lifetime_ps": 28, "percent_of_heat": 1.7}, {"branch": 2, "at": "q = (0, 1/19, 1/3)", "equivalent_wavevectors": 6, "frequency_cm-1": 16, "speed_km_per_s": 2.1, "lifetime_ps": 41, "percent_of_heat": 1.5}, {"branch": 2, "at": "q = (2/19, 0, 0)", "equivalent_wavevectors": 6, "frequency_cm-1": 17, "speed_km_per_s": 1.8, "lifetime_ps": 70, "percent_of_heat": 1.5}, {"branch": 2, "at": "q = (1/19, 0, 1/3)", "equivalent_wavevectors": 6, "frequency_cm-1": 12, "speed_km_per_s": 1.6, "lifetime_ps": 70, "percent_of_heat": 1.4}, {"branch": 3, "at": "q = (1/19, 0, 1/3)", "equivalent_wavevectors": 6, "frequency_cm-1": 26, "speed_km_per_s": 3.3, "lifetime_ps": 15, "percent_of_heat": 1.4}, {"branch": 3, "at": "q = (0, 1/19, 1/3)", "equivalent_wavevectors": 6, "frequency_cm-1": 27, "speed_km_per_s": 3.1, "lifetime_ps": 15, "percent_of_heat": 1.2}], "heat_capacity_weighted_anharmonic_linewidth_percent_of_frequency": 5.2, "that_linewidth_without_four_phonon_scattering_percent": 3.4, "cubic_forces_at_classical_thermal_displacements_percent_of_harmonic": 24, "four_phonon_percent_of_heat_carrying_phonons_scattering": 36, "tunnelling_percent_of_conductivity": 5}, "structure": {"cell": {"a": 4.069, "c": 20.016}, "sites": [["Hg", "3a", 0, 0, 0], ["Zn", "3a", 0, 0, 0.4971], ["Se", "3a", 0, 0, 0.8687], ["S", "3a", 0, 0, 0.3819]], "relaxed_in": "r²SCAN+rVV10", "starting_structure": "a calculated one from the Alexandria database"}, "ground_state": {"method": "r²SCAN+rVV10", "program": "dft", "energy_above_hull_meV_per_atom": 84, "magnetic_order": "none"}, "notes_on_the_results": {"notes": ["The conductivity would be 72% higher without four-phonon scattering, and 3% lower in the relaxation-time approximation. The rise without four-phonon scattering is more than those collisions' share suggests, partly since it rests on modes with little other scattering, which are sampled coarsely.", "Our own correction for the longest sound waves, which phono3py's mesh samples poorly, gives 7% of the conductivity.", "Tunnelling isn't calculated again for the mean values without four-phonon scattering, with one isotope of each element and in grains, but is held at 0.08 W/(m K).", "By the fitted force constants, the lowest optical mode at Γ is 31 cm⁻¹, moving the atoms mostly perpendicular to c, with 38% of its kinetic energy on Hg, 32% on Se and 29% on Zn; and the lowest mode of the waves that double the cell, at q = (0, 1/2, 1), is 17 cm⁻¹, moving the atoms mostly perpendicular to c, with 93% of its kinetic energy on Hg. Under 40 cm⁻¹ the fit can be off by tens of cm⁻¹, and can hide a weak instability.", "At 300 K its phonons are strongly damped. Heat then also shifts their frequencies, which is left out, and can change the value by a third or more.", "A separate calculation of its harmonic spectrum, by frozen waves, found no imaginary mode at its own wavevectors."]}, "run_times": {"this_property": ["Drawing of randomly displaced supercells: 1 s on 4 vCPUs (Intel Xeon).", "r²SCAN+rVV10 single point, 151 runs: from 7 s (16 atoms, 12 k-points) to 78 s (32 atoms, 2×2×2 k-mesh) on 4 vCPUs, summing to 62 min.", "r²SCAN+rVV10 single point, 3 runs: from 5 s (32 atoms, 2×2×2 k-mesh) to 7 s (28 atoms, 12 k-points) on 16 vCPUs (AMD EPYC), summing to 18 s.", "r²SCAN DFPT permittivity and Born charges with their ground state (4 atoms, 500 k-points, further k-points of its own for the field's response): 37 s on 4 vCPUs (AMD EPYC 9R45).", "phono3py and FourPhonon, phonon Boltzmann transport with three-phonon scattering and randomly sampled four-phonon processes, after a fit of force constants to given forces (4 atoms, 3,249 three-phonon q-points): 2.1 min on 16 vCPUs (Intel Xeon).", "Together these used 4.8 vCPU-hours."]}}